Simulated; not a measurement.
{"material": "Os(0001) on MoN(10−11) (δ-MoN structure)", "family": "metal films on conducting carbides and nitrides", "design": {"metal": "Os(0001)", "substrate": "MoN(10-11)"}, "interface": "Os(0001) on MoN(10−11) (δ-MoN structure)", "metal_structure": "hcp", "model": "A clean film on a clean face, at 0 K. It is strained to a common cell with at least six of its atoms to a layer, and never to a smaller one or a multiple of that, even where the two lattices match, so it usually meets the face at many different sites. The work of adhesion is the work to part them, or twice the metal's surface energy if that is less. The contact angle follows from it by the Young–Dupré equation.", "method": "r²SCAN+rVV10 with PAW at 450 eV, in the DFT code. The learned potential PET-MAD searched for the face's reconstruction and the film's placing, and DFT relaxed the lowest that it found, with the ceramic's lower half held and the film's outer layers rigid. There is no dipole correction. Each material's crystal and surface energy, and an insulator's band edges, were calculated once beforehand, and aren't among this design's timed runs.", "check_against_measurements": {"summary": "The work of adhesion was compared with published wetting, mostly read at second hand (Samsonov 1980, Xiao 1996, Nicholas 1998, Frage 2002, and others). Nearly all is of liquid drops, whose works were divided by 0.78, the median ratio of the liquids' measured tensions to the calculated surface energies. Only six pairs on these crystals were scored, too few for a verdict. Changes between Ag, Cu, Co and Ni on TiN were 0.89 J/m² off, against 1.68 for predicting none. The one change of substrate was 2.7 J/m² off, against a single doubtful angle for Co on ZrN, so the least change is supported only for a change of metal. On TiN and TiC, Ag, Cu, Co and Sn came out 0.5 to 1.2 J/m² too high. Pairs that reacted in the laboratory or were disputed were left out, though some are allowed here, such as Co on TiC. The angle was not scored, and the height is unchecked. Those six are all on the rock salt structure. Two that were found later, Cu on Mo₂C and Ag on Ti₂SnC, were missed by 0.1 and 0.2 J/m². The second was calculated to wet fully, so its value is just twice silver's surface energy. The other structures are unchecked, as are films of Sb, Bi and compounds.", "properties": {"work of adhesion": {"bar": "missed, with an error in a change of 1.30 J/m² where at most 0.45 was allowed, on 4 independent changes where 8 were needed", "least_change_taken_as_resolved": "1.5 J/m²"}}}, "known_limit": "The work to part is the strained film's, while the metal's surface energy is the unstrained one. The contact angle, the cap on the work of adhesion and any interface energy therefore mix the two, and may be biased where the strain changes the film's area by over 5%, as it does in this cell. The size of that bias wasn't calculated.", "work_of_adhesion_J_per_m2": 4.66, "work_to_part_J_per_m2": 4.66, "work_to_part_before_sides_relax_J_per_m2": 5.76, "work_to_part_by_PET_MAD_J_per_m2": 3.73, "given_back_as_sides_relax_J_per_m2": {"film": 0.58, "ceramic": 0.52}, "contact_angle_degrees": 74, "metal_surface_energy_J_per_m2": 3.64, "ceramic_surface_energy_mean_of_both_faces_J_per_m2": 2.66, "first_layer_above_highest_ceramic_atom_angstrom": 1.94, "first_layer_to_nearest_ceramic_atom": {"Os–N": {"least_angstrom": 1.99, "mean_angstrom": 2.45, "film_atoms": 12, "film_atoms_near_the_least": 8, "near_means_within_angstrom": 0.35}, "Os–Mo": {"least_angstrom": 2.55, "mean_angstrom": 2.65, "film_atoms": 12, "film_atoms_near_the_least": 12, "near_means_within_angstrom": 0.35}}, "in_the_top_angstrom_of_a_cell_of_the_bare_face": "4 N and 4 Mo", "area_angstrom2": 85.9, "film_principal_strains": [0.0574, 0.0481], "angle_as_laid_between_film_shortest_in_plane_bond_and_face_shortest_repeat_degrees": 0.0, "k_mesh": [5, 2, 1], "crystals": ["MoN is indexed in P63mc, with a = 5.723 Å, c = 5.630 Å, as DFT relaxed it. It started from the Crystallography Open Database's entry 1532798, which PET-MAD relaxed first."], "structure_relaxed_by_PET_MAD": {"cell_angstrom": [[-2.04, 5.347, 0.0], [-14.016, -5.347, 0.0], [0.0, 0.0, 29.156]], "elements": ["N", "N", "N", "N", "Mo", "Mo", "Mo", "Mo", "Mo", "Mo", "Mo", "Mo", "N", "N", "N", "N", "N", "N", "N", "N", "Mo", "Mo", "Mo", "Mo", "Mo", "Mo", "Mo", "Mo", "N", "N", "N", "N", "N", "N", "N", "N", "Mo", "Mo", "Mo", "Mo", "Mo", "Mo", "Mo", "Mo", "N", "N", "N", "N", "N", "N", "N", "N", "Mo", "Mo", "Mo", "Mo", "Mo", "Mo", "Mo", "Mo", "N", "N", "N", "N", "N", "N", "N", "N", "Mo", "Mo", "Mo", "Mo", "Mo", "Mo", "Mo", "Mo", "N", "N", "N", "N", "N", "N", "N", "N", "Mo", "Mo", "Mo", "Mo", "Mo", "Mo", "Mo", "Mo", "N", "N", "N", "N", "Os", "Os", "Os", "Os", "Os", "Os", "Os", "Os", "Os", "Os", "Os", "Os", "Os", "Os", "Os", "Os", "Os", "Os", "Os", "Os", "Os", "Os", "Os", "Os", "Os", "Os", "Os", "Os", "Os", "Os", "Os", "Os", "Os", "Os", "Os", "Os", "Os", "Os", "Os", "Os", "Os", "Os", "Os", "Os", "Os", "Os", "Os", "Os"], "positions_angstrom": [[-5.031, 4.206, 5.5], [-11.019, -1.142, 5.5], [-4.025, 1.526, 5.52], [-12.053, 1.526, 5.52], [-1.941, 2.321, 5.948], [-9.969, 2.321, 5.948], [-4.831, -0.323, 5.96], [-12.859, -0.323, 5.96], [-5.856, 2.369, 5.959], [-11.844, -2.978, 5.959], [-2.977, 4.99, 5.964], [-8.965, -0.358, 5.964], [-6.966, 0.403, 6.04], [-14.994, 0.403, 6.04], [-5.957, -2.271, 6.036], [-13.986, -2.271, 6.036], [-1.997, 0.79, 7.403], [-10.025, 0.79, 7.403], [-3.0, 3.429, 7.4], [-8.989, -1.918, 7.4], [-5.073, 4.184, 7.582], [-11.061, -1.164, 7.582], [-7.022, -1.127, 7.509], [-15.05, -1.127, 7.509], [-8.029, 1.51, 7.502], [-14.017, -3.837, 7.502], [-4.049, 1.525, 7.6], [-10.037, -3.823, 7.6], [-6.006, 2.297, 8.037], [-11.995, -3.05, 8.037], [-4.983, -0.368, 8.037], [-13.012, -0.368, 8.037], [-8.805, 2.761, 9.15], [-14.794, -2.587, 9.15], [-7.881, 0.061, 9.165], [-13.87, -5.287, 9.165], [-5.819, 0.828, 9.644], [-13.848, 0.828, 9.644], [-2.784, 3.406, 9.602], [-8.772, -1.941, 9.602], [-1.848, 0.952, 9.602], [-9.876, 0.952, 9.602], [-4.758, -1.815, 9.653], [-12.786, -1.815, 9.653], [-2.736, -1.044, 9.768], [-10.764, -1.044, 9.768], [-3.882, 1.582, 9.885], [-9.87, -3.766, 9.885], [-5.916, -0.716, 11.144], [-13.928, -0.743, 11.135], [-6.906, 1.984, 11.121], [-12.888, -3.397, 11.134], [-8.969, 2.698, 11.312], [-14.936, -2.703, 11.311], [-4.927, 2.796, 11.317], [-10.914, -2.553, 11.31], [-3.864, -0.023, 11.314], [-11.893, -0.023, 11.318], [-7.984, 0.108, 11.316], [-13.946, -5.314, 11.309], [-1.902, 0.766, 11.801], [-9.96, 0.836, 11.798], [-2.892, 3.456, 11.78], [-8.904, -1.821, 11.781], [-4.681, 1.289, 12.887], [-10.662, -4.074, 12.886], [-5.782, 3.925, 12.991], [-11.761, -1.443, 12.989], [-3.723, 4.585, 13.474], [-9.775, -0.602, 13.476], [-6.695, 1.961, 13.272], [-12.663, -3.452, 13.288], [-5.75, -0.515, 13.294], [-13.744, -0.577, 13.283], [-2.706, 2.022, 13.449], [-8.716, -3.267, 13.455], [-8.746, 2.865, 13.501], [-14.68, -2.615, 13.497], [-7.797, 0.174, 13.541], [-13.723, -5.325, 13.539], [-3.76, 3.096, 15.019], [-9.77, -2.143, 14.996], [-2.719, 0.441, 14.968], [-10.805, 0.537, 14.995], [-4.831, 1.245, 15.115], [-12.843, 1.192, 15.11], [-0.748, 1.194, 15.019], [-8.811, 1.34, 15.051], [-1.721, 3.828, 15.064], [-7.788, -1.379, 15.032], [-5.945, 4.062, 15.203], [-11.804, -1.637, 15.202], [-5.832, -0.6, 15.359], [-13.709, -0.739, 15.315], [-6.761, 2.116, 15.306], [-12.775, -3.437, 15.356], [-13.368, -0.88, 17.263], [-14.366, 1.768, 17.295], [-16.081, -0.448, 17.372], [-17.695, -2.599, 17.183], [-17.063, 2.155, 17.387], [-18.71, 0.057, 17.196], [-20.622, -2.897, 17.258], [-22.368, -5.002, 17.379], [-21.659, -0.194, 17.296], [-23.396, -2.305, 17.388], [-25.006, -4.503, 17.179], [-26.022, -1.8, 17.197], [-12.827, 0.545, 19.337], [-13.851, 3.23, 19.342], [-15.684, 1.018, 19.45], [-17.553, -1.205, 19.376], [-14.673, -1.644, 19.428], [-18.577, 1.468, 19.383], [-20.292, -0.939, 19.341], [-22.101, -3.192, 19.433], [-19.271, -3.599, 19.336], [-23.134, -0.513, 19.447], [-24.99, -2.772, 19.381], [-23.968, -5.439, 19.377], [-13.086, -1.161, 21.5], [-14.107, 1.513, 21.5], [-15.933, -0.715, 21.5], [-17.759, -2.943, 21.5], [-16.953, 1.959, 21.5], [-18.779, -0.269, 21.5], [-20.605, -2.498, 21.5], [-22.431, -4.726, 21.5], [-21.625, 0.176, 21.5], [-23.451, -2.052, 21.5], [-25.277, -4.28, 21.5], [-26.297, -1.606, 21.5], [-12.818, 0.473, 23.656], [-13.838, 3.147, 23.656], [-15.664, 0.919, 23.656], [-17.49, -1.309, 23.656], [-14.644, -1.755, 23.656], [-18.51, 1.365, 23.656], [-20.336, -0.864, 23.656], [-22.162, -3.092, 23.656], [-19.316, -3.537, 23.656], [-23.182, -0.418, 23.656], [-25.008, -2.646, 23.656], [-23.988, -5.32, 23.656]]}, "structure_relaxed_by_DFT": {"cell_angstrom": [[-2.04, 5.347, 0.0], [-14.016, -5.347, 0.0], [0.0, 0.0, 29.156]], "elements": ["N", "N", "N", "N", "Mo", "Mo", "Mo", "Mo", "Mo", "Mo", "Mo", "Mo", "N", "N", "N", "N", "N", "N", "N", "N", "Mo", "Mo", "Mo", "Mo", "Mo", "Mo", "Mo", "Mo", "N", "N", "N", "N", "N", "N", "N", "N", "Mo", "Mo", "Mo", "Mo", "Mo", "Mo", "Mo", "Mo", "N", "N", "N", "N", "N", "N", "N", "N", "Mo", "Mo", "Mo", "Mo", "Mo", "Mo", "Mo", "Mo", "N", "N", "N", "N", "N", "N", "N", "N", "Mo", "Mo", "Mo", "Mo", "Mo", "Mo", "Mo", "Mo", "N", "N", "N", "N", "N", "N", "N", "N", "Mo", "Mo", "Mo", "Mo", "Mo", "Mo", "Mo", "Mo", "N", "N", "N", "N", "Os", "Os", "Os", "Os", "Os", "Os", "Os", "Os", "Os", "Os", "Os", "Os", "Os", "Os", "Os", "Os", "Os", "Os", "Os", "Os", "Os", "Os", "Os", "Os", "Os", "Os", "Os", "Os", "Os", "Os", "Os", "Os", "Os", "Os", "Os", "Os", "Os", "Os", "Os", "Os", "Os", "Os", "Os", "Os", "Os", "Os", "Os", "Os"], "positions_angstrom": [[-5.031, 4.206, 5.5], [-11.019, -1.142, 5.5], [-4.025, 1.526, 5.52], [-12.053, 1.526, 5.52], [-1.941, 2.321, 5.948], [-9.969, 2.321, 5.948], [-4.831, -0.323, 5.96], [-12.859, -0.323, 5.96], [-5.856, 2.369, 5.959], [-11.844, -2.978, 5.959], [-2.977, 4.99, 5.964], [-8.965, -0.358, 5.964], [-6.966, 0.403, 6.04], [-14.994, 0.403, 6.04], [-5.957, -2.271, 6.036], [-13.986, -2.271, 6.036], [-1.997, 0.79, 7.403], [-10.025, 0.79, 7.403], [-3.0, 3.429, 7.4], [-8.989, -1.918, 7.4], [-5.073, 4.184, 7.582], [-11.061, -1.164, 7.582], [-7.022, -1.127, 7.509], [-15.05, -1.127, 7.509], [-8.029, 1.51, 7.502], [-14.017, -3.837, 7.502], [-4.049, 1.525, 7.6], [-10.037, -3.823, 7.6], [-6.006, 2.297, 8.037], [-11.995, -3.05, 8.037], [-4.983, -0.368, 8.037], [-13.012, -0.368, 8.037], [-8.805, 2.761, 9.15], [-14.794, -2.587, 9.15], [-7.881, 0.061, 9.165], [-13.87, -5.287, 9.165], [-5.819, 0.828, 9.644], [-13.848, 0.828, 9.644], [-2.784, 3.406, 9.602], [-8.772, -1.941, 9.602], [-1.848, 0.952, 9.602], [-9.876, 0.952, 9.602], [-4.758, -1.815, 9.653], [-12.786, -1.815, 9.653], [-2.736, -1.044, 9.768], [-10.764, -1.044, 9.768], [-3.882, 1.582, 9.885], [-9.87, -3.766, 9.885], [-5.913, -0.724, 11.11], [-13.935, -0.757, 11.113], [-6.897, 1.994, 11.11], [-12.872, -3.38, 11.108], [-8.938, 2.681, 11.321], [-14.901, -2.738, 11.324], [-4.932, 2.805, 11.328], [-10.914, -2.558, 11.329], [-3.87, -0.017, 11.326], [-11.896, -0.032, 11.324], [-7.951, 0.124, 11.335], [-13.921, -5.271, 11.33], [-1.9, 0.757, 11.796], [-9.958, 0.834, 11.771], [-2.865, 3.454, 11.757], [-8.882, -1.82, 11.776], [-4.704, 1.28, 12.878], [-10.684, -4.088, 12.878], [-5.829, 3.909, 12.991], [-11.808, -1.461, 12.993], [-3.729, 4.534, 13.444], [-9.814, -0.558, 13.448], [-6.721, 1.926, 13.249], [-12.709, -3.508, 13.249], [-5.813, -0.509, 13.254], [-13.784, -0.575, 13.255], [-2.729, 2.013, 13.426], [-8.724, -3.31, 13.429], [-8.753, 2.852, 13.489], [-14.692, -2.631, 13.489], [-7.831, 0.178, 13.539], [-13.749, -5.355, 13.539], [-3.786, 3.071, 14.992], [-9.775, -2.136, 14.944], [-2.716, 0.416, 14.935], [-10.837, 0.524, 14.979], [-4.828, 1.229, 15.123], [-12.848, 1.2, 15.12], [-0.789, 1.188, 14.976], [-8.824, 1.344, 15.048], [-1.728, 3.809, 15.048], [-7.817, -1.415, 14.972], [-5.955, 4.089, 15.21], [-11.785, -1.674, 15.213], [-5.862, -0.6, 15.314], [-13.696, -0.754, 15.282], [-6.759, 2.127, 15.276], [-12.794, -3.462, 15.31], [-13.372, -0.903, 17.242], [-14.377, 1.744, 17.266], [-16.109, -0.461, 17.33], [-17.686, -2.639, 17.146], [-17.062, 2.064, 17.359], [-18.71, -0.001, 17.182], [-20.641, -2.896, 17.238], [-22.386, -5.052, 17.329], [-21.668, -0.193, 17.268], [-23.458, -2.221, 17.359], [-25.013, -4.474, 17.145], [-26.063, -1.776, 17.187], [-12.831, 0.532, 19.294], [-13.87, 3.215, 19.302], [-15.675, 0.984, 19.411], [-17.548, -1.229, 19.332], [-14.674, -1.676, 19.378], [-18.579, 1.449, 19.339], [-20.309, -0.954, 19.302], [-22.127, -3.186, 19.378], [-19.281, -3.605, 19.293], [-23.141, -0.488, 19.411], [-24.997, -2.771, 19.341], [-23.972, -5.434, 19.331], [-13.097, -1.174, 21.413], [-14.118, 1.5, 21.413], [-15.944, -0.728, 21.413], [-17.77, -2.956, 21.413], [-16.964, 1.945, 21.413], [-18.79, -0.283, 21.413], [-20.616, -2.511, 21.413], [-22.442, -4.739, 21.413], [-21.636, 0.163, 21.413], [-23.462, -2.065, 21.413], [-25.288, -4.293, 21.413], [-26.308, -1.62, 21.413], [-12.829, 0.46, 23.569], [-13.849, 3.134, 23.569], [-15.675, 0.906, 23.569], [-17.501, -1.322, 23.569], [-14.655, -1.768, 23.569], [-18.521, 1.351, 23.569], [-20.347, -0.877, 23.569], [-22.173, -3.105, 23.569], [-19.327, -3.551, 23.569], [-23.193, -0.431, 23.569], [-25.019, -2.659, 23.569], [-23.999, -5.333, 23.569]]}, "run_times": ["search of a film's placings with PET-MAD (144 atoms): 107 s on 16 vCPUs (AMD EPYC).", "r²SCAN+rVV10 relaxation of a slab, 5 runs (48 to 144 atoms): 48 to 1,464 s each on 16 vCPUs (AMD EPYC, Intel Xeon)."]}